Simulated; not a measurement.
{"formula": "Zr5Pb3", "space_group": "P6_3/mcm", "property": "relaxed structure and ground state", "method": {"name": "optB86b-vdW", "program": "VASP 6.6.1", "in_general": "The crystal is relaxed with density functional theory in VASP, a plane-wave PAW code, using optB86b-vdW, a nonlocal van der Waals functional, with spin. DFT starts from a learned potential's guess (PET-MAD or PET-OMat) where that lies near the starting structure, and from the starting structure too where the guess goes far. A few collinear magnetic orders are tried wherever a moment survives, and the relaxation keeps the starting symmetry unless such an order lowers it. All this is at 0 K, for perfectly ordered crystals, without zero-point energy, spin–orbit coupling or a Hubbard U. VASP gives the energies, forces and stresses, and our own optimiser moves the atoms and the cell, with the stress corrected for the finite cutoff."}, "structure": {"cell": {"a": 8.595, "c": 5.828}, "sites": [["Zr", "4d", "1/3", "2/3", 0], ["Zr", "6g", 0.2455, 0, 0.25], ["Pb", "6g", 0.6089, 0, 0.25]], "relaxed_in": "optB86b-vdW", "starting_structure": "a measured one from the Crystallography Open Database", "before_relaxation": {"space_group": "P6_3/mcm", "cell": {"a": 8.529, "c": 5.852}, "sites": [["Zr", "4d", "1/3", "2/3", 0], ["Zr", "6g", 0.25, 0, 0.25], ["Pb", "6g", 0.61, 0, 0.25]]}}, "values": {"volume_Å3_per_atom": 23.3, "density_g_per_cm3": 9.6, "formation_energy_eV_per_atom": -0.288, "band_gap_eV": 0.0, "magnetic_order": "none"}, "measured": ["Measured at an unlisted temperature: a = 8.529 Å and c = 5.852 Å (Monatshefte für Chemie 84, 169, 1953; COD 1522609). The relaxed volume is 1.1% larger. In the measured cell, the relaxed fractional coordinates put every atom within 0.04 Å of its measured place."], "notes_on_the_results": {"notes": ["Relaxed Zr₅Pb₃: space group P6_3/mcm, 16 atoms in the primitive cell, 23.30 Å³ per atom, 9.60 g/cm³", "Neighbours: Zr1 has 8 Zr (2 at 2.91 and 6 at 3.61 Å) and 6 Pb at 3.03 Å. Zr2 has 5 Pb (2 at 2.94, 1 at 3.12 and 2 at 3.17 Å) and 10 Zr (4 at 3.60, 4 at 3.61 and 2 at 3.66 Å). Pb has 9 Zr at 2.94 to 3.17 Å and 2 Pb at 3.46 Å.", "Formation energy: −0.288 eV per atom, from hcp Zr (space group P6_3/mmc) and fcc Pb (space group Fm-3m).", "Magnetism: no moments. No lower state came from starting with parallel spins. The first, coarse run had moments, which died in the relaxation.", "Band gap (optB86b-vdW): none, so it is a metal. The density of states at the Fermi level, averaged over about 0.1 eV, is 0.65 per eV per atom."]}, "run_times": {"this_calculation": ["VASP, optB86b-vdW single point, 4 runs (16 atoms): from 1.9 min (3×3×3 k-mesh, spin-polarised, light settings) to 3.7 min (175 k-points) on 32 vCPUs, summing to 11 min.", "The learned potential PET-OMat, finite-difference Hessian to precondition DFT's relaxation, 3 runs (16 atoms): 7 to 11 s each on 4 vCPUs (AMD EPYC), summing to 27 s.", "VASP, optB86b-vdW relaxation, 3 runs (16 atoms): from 8.3 min (175 k-points, 3 steps) to 16 min (80 k-points, spin-polarised, 4 steps) on 32 vCPUs (AMD EPYC), summing to 36 min.", "VASP, optB86b-vdW single point with band energies (16 atoms, 175 k-points, bands at 47 k-points): 6.7 min on 32 vCPUs (AMD EPYC).", "Together these used 29 vCPU-hours."]}}